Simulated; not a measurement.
{"formula": "PdInF6", "space_group": "P-1", "property": "lattice thermal conductivity", "of": {"temperature_K": 600}, "method": {"name": "the phonons' Boltzmann equation with three-phonon, four-phonon and isotope scattering but none by spins, and wave-like tunnelling between branches, on forces from r²SCAN", "program": "The DFT code, phono3py 4.13 and FourPhonon 1.3, with our own scripts for the force constants", "known_error": "In our tests near 300 K, some in PBEsol, crystals that were too anharmonic for this method or had imaginary modes came out at 0.3 to 4 times the measured value."}, "notes": ["The crystal is taken as perfectly ordered, and any mixing of its elements on one kind of site, as in a solid solution, would usually lower the conductivity, and greatly if their masses differ widely.", "The forces are those of the antiferromagnetic state that was calculated, at 0 K. Heat that the spins carry is left out, and so is their scattering of phonons. That scattering would lower the lattice's part, above all where the spins are disordered. In our test at 300 K, MnF₂, MnO and MnTe, and NiO and Fe₂O₃ with a U, came out at 0.7 to 1.4 times their measured conductivities, but Cr₂O₃ at 3.4 times.", "An element's sites are numbered in the order in which the structure lists them.", "Wavevectors q are in the reciprocal axes of the conventional cell.", "The remaining notes are on the crystal's structure and ground state.", "r²SCAN can choose the wrong magnetic order, or give one to a crystal that really has none."], "caution": "Some of these results are doubtful; see the notes after them.", "structure": {"cell": {"a": 5.029, "b": 5.09, "c": 5.563, "alpha": 89.71, "beta": 63.46, "gamma": 61.86}, "sites": [["Pd", "1a", 0, 0, 0], ["In", "1g", 0, 0.5, 0.5], ["F", "2i", 0.1456, 0.0948, 0.2445], ["F", "2i", 0.1605, 0.236, 0.7566], ["F", "2i", 0.4917, 0.4103, 0.2561]], "relaxed_in": "r²SCAN", "starting_structure": "a calculated one from the Alexandria database"}, "values": {"conductivity_W_per_m_K": null}, "ground_state": {"method": "r²SCAN", "program": "dft", "energy_above_hull_meV_per_atom": 50, "magnetic_order": "antiferromagnetic"}, "notes_on_the_results": {"notes": ["The conductivity isn't settled, since in displacements as large as thermal motion's at 600 K the cubic forces are 30.0% of the harmonic ones, and we trust force constants of the lattice at rest only up to 30%. The fitted force constants give no imaginary phonon.", "Its phonons' widths are on average 8.4% of their frequencies, where we trust this perturbation theory only up to 8%. The solution itself came to 2.69 W/(m K), as a mean over directions. That and the figures below may be far off, and count as no values. In our tests, crystals that were too anharmonic mostly came out at 0.4 to 0.9 times their measured conductivities, but CuI at 4 times. The force constants were fitted to the forces in 86 randomly displaced supercells, with Born charges found by perturbation theory with PBEsol+U, on the crystal as relaxed in that, with a U of 3.5 eV on Pd.", "By direction, the solution came to 2.23 W/(m K) along a, 2.74 along b and 3.22 along c, and its principal values are 2.02, 2.72 and 3.33. The lowest lies 15° from the normal to b and c.", "The heat capacity is 2.92 MJ/(m³ K). In displacements as large as classical thermal motion's, the cubic forces are 30% of the harmonic ones. The strongest bonds set that figure, which says little of a loosely held atom. Over all the modes, most of which carry little heat, the phonons' widths are on average 8.4% of their frequencies. Four-phonon collisions make 21% of the scattering of those that carry the heat.", "Half of the heat is carried by phonons below 55 cm⁻¹, and nine tenths below 139, in a spectrum that reaches 608 and whose widest gap runs from 393 to 434. Half is carried by free paths of over 8.0 nm, in modes that hold 2.1% of the heat capacity. Half is carried by phonons that are faster than 2.7 km/s, and half by those that live longer than 2.7 ps. These medians follow whichever modes still carry the heat, so more scattering can raise them.", "By frequency, in steps of 50 cm⁻¹ from zero, the shares of the heat are 44, 40, 7, 2, 1 and 1%, with 4% above 300. By branch, counted from the lowest at each wavevector, the first 6 carry 31, 32, 21, 1, 1 and 2%, and the other 18 together 11%.", "These are the 8 modes with the largest shares of the heat on this mesh of 1,331 wavevectors, each with its number of equivalent wavevectors, its frequency, speed and lifetime, and their joint share: branch 3 at q = (0, 0, 1/11), ×2, 24 cm⁻¹, 4.0 km/s, 17 ps, 1.2%; branch 3 at q = (0, 1/11, 0), ×2, 22 cm⁻¹, 3.9 km/s, 14 ps, 1.0%; branch 2 at q = (1/11, 1/11, 0), ×2, 21 cm⁻¹, 3.2 km/s, 19 ps, 0.9%; branch 2 at q = (1/11, 0, 0), ×2, 15 cm⁻¹, 2.1 km/s, 46 ps, 0.9%; branch 2 at q = (0, 1/11, 0), ×2, 20 cm⁻¹, 3.0 km/s, 18 ps, 0.8%; branch 2 at q = (1/11, 0, 1/11), ×2, 19 cm⁻¹, 3.1 km/s, 16 ps, 0.7%; branch 1 at q = (0, 1/11, 0), ×2, 17 cm⁻¹, 2.8 km/s, 19 ps, 0.7%; branch 3 at q = (1/11, 0, 1/11), ×2, 22 cm⁻¹, 3.2 km/s, 14 ps, 0.7%. The modes nearest Γ also stand for the longer waves that the mesh misses, so their shares, and those of the lowest frequencies, depend on the mesh. The four-phonon rates are sampled at random, so the lifetime and share of a mode that is scattered mostly that way can be far off.", "It would be 23% higher without four-phonon scattering, the same with one isotope of each element, and 1% lower by relaxation times, which treat every collision as resisting the flow. Tunnelling between modes gives 18% of it, or 0.49 W/(m K), which is left out of the shares of the heat above. Our own correction for the longest sound waves, which phono3py's mesh samples poorly, gives 6% of the conductivity. In grains of 100 nm, whose walls scatter every phonon, it is 2.41 W/(m K), or 90% as much. That includes 0.49 W/(m K) of tunnelling, which was calculated again with the walls' scattering added to the modes' widths. Of the heat in those grains, tunnelling aside, half is carried below 59 cm⁻¹ and nine tenths below 146, and the lowest three branches carry 83%. With tunnelling, the conductivity within such a grain is 2.01 W/(m K) along a, 2.45 along b and 2.90 along c. Tunnelling isn't calculated again for the mean values without four-phonon scattering and with one isotope of each element, but is held at 0.49 W/(m K).", "By the fitted force constants, the lowest optical mode at Γ is 124 cm⁻¹, moving the atoms mostly along c, with 87% of its kinetic energy on F (79% on F3) and 11% on In; and the lowest mode of the waves that double the cell, at q = (1/2, 0, 0), is 49 cm⁻¹, moving the atoms mostly along c, with 42% of its kinetic energy on In, 34% on Pd and 24% on F (12% on F1 and 12% on F2). A mode can be low because its atoms are heavy, so these shares needn't show which atom is held most loosely.", "At 600 K its phonons are strongly damped. Heat then also shifts their frequencies, which is left out, and can change the value by a third or more.", "A separate calculation of its harmonic spectrum, by frozen waves, found no imaginary mode at its own wavevectors.", "The remaining notes are on the crystal's structure and ground state.", "Without a U, the gap in r²SCAN of a compound with moments on an open d shell can be several times too narrow."]}, "run_times": {"this_property": ["Drawing of randomly displaced supercells: 3 s on 4 vCPUs (Intel Xeon).", "r²SCAN single point, 90 runs (spin-polarised): from 15 s (48 atoms, 12 k-points) to 75 s (80 atoms, 12 k-points) on 16 vCPUs, summing to 43 min.", "PBEsol+U single point, 4 runs (16 atoms, spin-polarised): from 9 s (24 k-points, light settings) to 16 s (48 k-points) on 4 vCPUs (AMD EPYC), summing to 50 s.", "PBEsol+U single point (16 atoms, 192 k-points, spin-polarised): 19 s on 16 vCPUs (AMD EPYC).", "PBEsol+U search for the lowest filling of the orbitals, 2 runs (16 atoms, 12 k-points, spin-polarised, light settings): 5 to 6 s each on 4 vCPUs (AMD EPYC).", "PBEsol+U relaxation (16 atoms, 48 k-points, spin-polarised, 8 steps): 17 s on 16 vCPUs (AMD EPYC).", "PBEsol+U single point with band energies, 3 runs (16 atoms, 192 k-points, spin-polarised): from 18 s (bands at 24 k-points) to 23 s (bands at 45 k-points) on 16 vCPUs (AMD EPYC), summing to 63 s.", "PBEsol+U DFPT permittivity and Born charges with their ground state (16 atoms, 96 k-points, further k-points of its own for the field's response, spin-polarised): 54 s on 16 vCPUs (AMD EPYC).", "phono3py and FourPhonon, phonon Boltzmann transport with three-phonon scattering and randomly sampled four-phonon processes, after a fit of force constants to given forces (8 atoms, 1,331 three-phonon q-points): 8.7 min on 16 vCPUs (AMD EPYC).", "Together these used 15 vCPU-hours."]}}